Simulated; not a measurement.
{"formula": "C8H11Cl2CuN2", "space_group": "P-1", "property": "relaxed structure and formation energy", "method": {"name": "r²SCAN+rVV10", "program": "dft", "known_error": "On molecular and organic crystals with hydrogen in our tests, none with a Hubbard U, it put 14 formation energies 0.1 eV per atom below their measured enthalpies, and made volumes 5% too small, on average. Its competing phases and elements may have used any of our builds. Put on one zero, their energies agreed within 0.13 meV per atom in nine of ten, but about one magnetic run in fifty ended in another state."}, "notes": ["The hull is built from a list of measured and predicted phases of these elements, in the same method. Most of those were relaxed by a learned potential and then loosely by DFT, which in a few left the potential's cell as it was.", "In our tests the cohesive energies of 22 transition metals missed by 0.4 eV per atom on average, and a compound carries its elements' errors in proportion.", "The formation energy leaves out zero-point energy, which matters with so much hydrogen, and in our tests those of compounds rich in N–H bonds lay 0.06 to 0.19 eV per atom below their measured enthalpies.", "The cohesive energy is relative to free atoms, and not to free molecules.", "An organic compound can lie far above the hull and still keep, since its bonds change only over high barriers.", "The groups are judged by their atoms' distances, and leave out bonds to metals.", "A label such as N1 counts that element's sites, in the structure's order.", "The formation energy is relative to N₂ molecules, H₂ molecules, fcc Cu, graphite and Cl₂ molecules.", "Our list of phases has no other structure of this formula, so none was compared.", "r²SCAN binds monovalent Cu in halides too weakly against divalent Cu and the metal, by 0.3 to 0.5 eV for each Cu atom in our tests against measurement. So it makes the real CuCl, CuBr and CuI unstable, and halides with less Cu too stable.", "r²SCAN+rVV10 puts Cu's and Ag's filled d levels too high, so such a compound's gap is typically 0.6 to 1.1 eV too narrow, and can close."], "structure": {"cell": {"a": 6.634, "b": 8.425, "c": 9.322, "alpha": 78.57, "beta": 75, "gamma": 72.96}, "sites": [["N", "2i", 0.021, 0.205, 0.2477], ["N", "2i", 0.237, 0.0376, 0.0629], ["H", "2i", 0.0153, 0.8216, 0.2044], ["H", "2i", 0.0054, 0.4592, 0.1892], ["H", "2i", 0.1156, 0.5531, 0.3792], ["H", "2i", 0.1743, 0.6496, 0.5908], ["H", "2i", 0.2049, 0.3324, 0.0674], ["H", "2i", 0.2702, 0.1381, 0.5674], ["H", "2i", 0.2869, 0.1327, 0.9907], ["H", "2i", 0.2705, 0.9267, 0.0226], ["H", "2i", 0.3397, 0.4174, 0.4662], ["H", "2i", 0.3697, 0.8644, 0.4564], ["H", "2i", 0.4063, 0.2106, 0.2907], ["Cu", "2i", 0.4762, 0.4915, 0.1888], ["C", "2i", 0.0289, 0.065, 0.7443], ["C", "2i", 0.0798, 0.0605, 0.1852], ["C", "2i", 0.1305, 0.3416, 0.185], ["C", "2i", 0.1394, 0.7704, 0.628], ["C", "2i", 0.1887, 0.0402, 0.6182], ["C", "2i", 0.2465, 0.8894, 0.557], ["C", "2i", 0.2561, 0.4465, 0.3744], ["C", "2i", 0.2899, 0.3314, 0.2777], ["Cl", "2i", 0.2771, 0.6668, 0.9858], ["Cl", "2i", 0.3755, 0.3188, 0.7681]], "relaxed_in": "r²SCAN+rVV10", "before_relaxation": {"source": "a measured one from the Crystallography Open Database", "space_group": "P-1", "cell": {"a": 6.844, "b": 8.527, "c": 9.415, "alpha": 78.63, "beta": 74.53, "gamma": 73.96}, "sites": [["N", "2i", 0.0213, 0.2094, 0.2432], ["N", "2i", 0.2335, 0.0467, 0.0619], ["H", "2i", 0.0114, 0.8416, 0.2115], ["H", "2i", 0.0256, 0.4535, 0.1836], ["H", "2i", 0.1275, 0.5363, 0.3789], ["H", "2i", 0.1772, 0.6661, 0.5957], ["H", "2i", 0.2053, 0.3354, 0.0777], ["H", "2i", 0.2541, 0.1201, 0.5798], ["H", "2i", 0.2613, 0.133, 0.99], ["H", "2i", 0.2674, 0.957, 0.017], ["H", "2i", 0.3475, 0.4369, 0.4278], ["H", "2i", 0.3522, 0.8693, 0.4793], ["H", "2i", 0.4009, 0.2496, 0.2697], ["Cu", "2i", 0.4697, 0.5017, 0.1815], ["C", "2i", 0.027, 0.0574, 0.7484], ["C", "2i", 0.0805, 0.0681, 0.182], ["C", "2i", 0.129, 0.3462, 0.1819], ["C", "2i", 0.138, 0.768, 0.6342], ["C", "2i", 0.1839, 0.0349, 0.6254], ["C", "2i", 0.2427, 0.8866, 0.5654], ["C", "2i", 0.2482, 0.4478, 0.3704], ["C", "2i", 0.279, 0.337, 0.2763], ["Cl", "2i", 0.2876, 0.673, 0.9818], ["Cl", "2i", 0.3778, 0.3211, 0.7619]]}}, "values": {"formation_energy_eV_per_atom": -0.191, "energy_above_hull_meV_per_atom": 203, "cohesive_energy_eV_per_atom": 4.51, "band_gap_eV": 2.19, "gap_is_direct": true, "least_direct_gap_eV": 2.19, "density_g_per_cm3": 1.88, "volume_Å3_per_atom": 9.94, "magnetic_order": "none", "covalent_groups_of_non_metals_per_formula_unit": {"C8H11N2": 1}, "dimensions_of_bonding": 0, "is_polar": false, "nearest_neighbours_Å": {"N–H": 1.02, "H–C": 1.08, "N–C": 1.33, "Cu–C": 2.01, "Cu–Cl": 2.25, "H–Cl": 2.27}, "neighbours": {"N1": "3 C (2 at 1.36 and 1 at 1.48 Å)", "N2": "2 H at 1.02 Å (117° apart) and 1 C at 1.33 Å", "H1, H2, H3, H4, H5, H6, H9, H10 and H11": "1 C at 1.08 to 1.09 Å", "H7 and H8": "1 N at 1.02 Å, facing 1 Cl at 2.27 to 2.39 Å (N–H···Cl 163 to 165°)", "Cu": "2 C at 2.01 Å (40° apart) and 3 Cl (1 at 2.25, 1 at 2.30 and 1 at 2.56 Å)", "C1, C5 and C6": "1 H at 1.08 Å and 2 C at 1.36 to 1.41 Å (C–C–C 118 to 120°)", "C2": "2 N at 1.33 and 1.36 Å and 1 C at 1.41 Å", "C3": "2 H at 1.09 Å (107° apart), 1 N at 1.48 Å and 1 C at 1.50 Å (N–C–C 109°)", "C4": "1 H at 1.08 Å, 1 N at 1.36 Å and 1 C at 1.36 Å (N–C–C 122°)", "C7": "2 H at 1.09 Å (117° apart), 1 C at 1.38 Å and 1 Cu at 2.01 Å (C–C–Cu 70°)", "C8": "1 H at 1.09 Å, 2 C at 1.38 and 1.50 Å (C–C–C 122°) and 1 Cu at 2.01 Å", "Cl1": "1 H at 2.27 Å (bonded to another atom) and 2 Cu at 2.30 and 2.56 Å (Cu–Cl–Cu 90°)", "Cl2": "1 Cu at 2.25 Å"}, "shortest_distances_of_other_pairs_Å": {"Cu–Cu": 3.43}, "lowest_mixture_of_other_formulas": [{"formula": "NH4Cl", "space_group": "P-43m", "share_of_atoms": 0.5, "formation_energy_eV_per_atom": -0.706, "structure_is_from": "the Materials Project"}, {"formula": "C", "share_of_atoms": 0.302}, {"formula": "CH4", "space_group": "I-43m", "share_of_atoms": 0.156, "formation_energy_eV_per_atom": -0.258, "structure_is_from": "the Materials Project"}, {"formula": "Cu", "share_of_atoms": 0.042}], "energy_above_that_mixture_meV_per_atom": 203}, "measured": ["Measured at 193 K: a = 6.844 Å, b = 8.527 Å, c = 9.415 Å, α = 78.63°, β = 74.53° and γ = 73.96° (Goreshnik et al., Acta Crystallographica C, 2003; COD 2013617). The relaxed volume is 5.4% smaller. In the measured cell, the relaxed fractional coordinates put every atom but H within 0.11 Å of its measured place, and every H within 0.37 Å. A measured place of H is often rough, above all where it was found with X-rays, which hardly see H and put it too near the atom that it is bonded to.", "Measured: volume 10.51 Å³/atom (193 K, diffraction)."], "notes_on_the_results": {"notes": ["DFT reaches this structure both by itself and after a learned potential has taken the relaxation's first steps. No distortion of lower symmetry was looked for, except any that an order of spins or orbitals brings, so the crystal may be unstable against one.", "Its volume ends 5% smaller than in the measured structure from which it began. The calculation leaves out thermal and zero-point expansion.", "Through its 3 Cl, Cu shares an edge with 1 Cu. That count leaves out N and C.", "The strongest bonds, judged by their lengths, form separate Cu₂C₁₆N₄H₂₂Cl₄ groups, and the shortest contact between those is H–Cl at 2.27 Å. Between atoms other than H it is N–Cl at 3.14 Å.", "No moments survive from a start with parallel spins.", "The band gap is direct, at the zone-boundary point k = (0.5, 0.5, 0). The valence bands are as high at the zone-boundary point k = (0.5, 0, 0), to within 0.01 eV. Here k is in the reciprocal axes of the conventional cell."]}, "run_times": {"relaxation_and_ground_state": ["The learned potential PET-MAD, first guess at the structure, which DFT may not use (48 atoms): 22 s on 4 vCPUs (Intel Xeon).", "r²SCAN+rVV10 single point, 2 runs (48 atoms, 18 k-points, spin-polarised): 11 to 12 s each on 16 vCPUs (AMD EPYC).", "r²SCAN+rVV10 relaxation, 4 runs (48 atoms): from 13 s (12 k-points, 5 steps) to 30 s (18 k-points, 12 steps) on 16 vCPUs (AMD EPYC), summing to 83 s.", "r²SCAN+rVV10 single point with band energies, 3 runs (48 atoms, 24 k-points): from 10 s (bands at 15 k-points) to 15 s (bands at 118 k-points) on 16 vCPUs (AMD EPYC), summing to 39 s.", "Together these used 40 vCPU-minutes."]}}